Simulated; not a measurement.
{"material": "CaGe₂ on diamond(111)", "family": "contacts to diamond", "design": {"semiconductor": "diamond", "face": "(111)", "contact": "CaGe2", "termination": null}, "name": "CaGe₂ on diamond(111)", "semiconductor": "diamond", "semiconductor_face": "(111)", "contact": "CaGe2", "contact_structure": "CaSi₂ type", "contact_space_group": "R-3m", "spin": "none, so any magnetic order is left out", "terminating_element": null, "segregated_element": null, "method": "Periodic cells of alternating semiconductor and contact, each with two interfaces and its own orientation of the contact, which takes the strain. The learned potential PET-MAD chose each cell's endings and arrangement. Our DFT code then relaxed all but the semiconductor's middle in r²SCAN (PAW, 480 eV). A barrier joins r²SCAN's Fermi level to the bulk's HSE06 band edges through the electrostatic potential in that middle, with spin–orbit coupling in the valence edge. It and the interface energy are means of the cell's two interfaces. The interface energy is against the bulk semiconductor and the strained contact, whose strain energy is the learned potential's, at the chemical potentials given, which are in the middle of any range that is left free, and against the pure element for any added atoms. That with no reservoir has each cell at the potentials that favour it least, of those that the two crystals allow. A relaxation has settled once its forces are under 0.12 eV/Å and the next step promises under 0.03 eV, or once they are under 0.35 eV/Å and two steps have gained under 0.03 eV.", "check_against_measurements": {"summary": "This method failed its comparison with measurements on such contacts. Against published hole barriers of 38 contacts on bare or terminated diamond, it was 0.62 eV off (root mean square), and 0.31 eV too high on average. The difference between two contacts or terminations was 0.66 eV off, which ties with the 0.67 eV of predicting none. Compounds and interface energies are unchecked. That comparison came before terminated faces were made to keep their order, and a rerun of most of those cases was no better. The calculated gap is 5.30 eV, against a measured 5.47 (as quoted by Baumann and Nemanich, Journal of Applied Physics 83, 2072, 1998). So these values are this method's, and aren't known to be a real contact's.", "properties": {}}, "notes": ["every interface is clean and at 0 K; the search lets the outer 3 to 4 Å of each crystal mix, which for a reactive metal can take up most or all of the contact, as that may be only 11 Å thick", "the search is short and can miss the lowest arrangement, and the barriers have no image lowering or band bending", "the k-mesh is shifted to leave out the zone's centre, so states at a band's very edge aren't sampled; a negative barrier means that the Fermi level lies in the band, and its size is rough", "VASP supplied the band edges' small steps from the k-mesh to the true extrema, and the spin–orbit shift"], "electron_barrier_eV": 3.94, "hole_barrier_eV": 1.35, "hse06_band_gap_eV": 5.3, "interface_energy_J_per_m2": 3.44, "interface_energy_with_no_reservoir_J_per_m2": 3.76, "values_are": "means over the cells", "cells_without_a_result": 0, "barrier_standard_error_eV": 0.21, "barrier_standard_error_is": "from these cells' scatter", "chemical_potentials_against_the_elements_eV": {"C": 0.0, "Ca": -0.83, "Ge": -0.42}, "cells": [{"contact_face": "(0001)", "contact_strains_percent": [-3.8, -3.8], "area_angstrom2": 38.4, "formula": "C140Ca6Ge16", "electron_barrier_eV": 4.34, "hole_barrier_eV": 0.95, "interface_energy_J_per_m2": 3.31, "k_mesh": [6, 6, 1], "largest_force_eV_per_angstrom": 0.283, "relaxation_settled": true, "thickest_mixed_layer_angstrom": 0.0, "contact_atoms": 22, "contact_atoms_over_3.6_angstrom_from_the_semiconductors": 12, "structure_from_the_learned_potential": {"lattice_angstrom": [[-1.259, 6.541, 0.0], [-5.035, -4.361, 0.0], [0.849, 2.893, 32.725]], "species": ["Ca", "Ca", "Ca", "Ge", "Ge", "Ge", "Ge", "Ge", "C", "C", "C", "C", "C", "C", "C", "C", "C", "C", "C", "C", "C", "C", "C", "C", "C", "C", "C", "C", "C", "C", "C", "C", "C", "C", "C", "C", "C", "C", "C", "C", "C", "C", "C", "C", "C", "C", "C", "C", "C", "C", "C", "C", "C", "C", "C", "C", "C", "C", "C", "C", "C", "C", "C", "C", "C", "C", "C", "C", "C", "C", "C", "C", "C", "C", "C", "C", "C", "C", "C", "C", "C", "C", "C", "C", "C", "C", "C", "C", "C", "C", "C", "C", "C", "C", "C", "C", "C", "C", "C", "C", "C", "C", "C", "C", "C", "C", "C", "C", "C", "C", "C", "C", "C", "C", "C", "C", "C", "C", "C", "C", "C", "C", "C", "C", "C", "C", "C", "C", "C", "C", "C", "C", "C", "C", "C", "C", "C", "C", "C", "C", "C", "C", "C", "C", "C", "C", "C", "C", "Ge", "Ge", "Ge", "Ge", "Ge", "Ca", "Ca", "Ca", "Ge", "Ge", "Ge", "Ge", "Ge", "Ge"], "cartesian_positions_angstrom": [[-0.693, 2.986, -12.662], [-2.114, -0.902, -12.658], [-4.765, 2.269, -12.66], [-3.746, 0.474, -10.569], [-1.066, 0.88, -10.57], [-2.759, 2.994, -10.57], [-1.265, 5.083, -10.55], [-3.783, -2.18, -10.182], [-1.258, 5.087, -8.52], [-3.775, 0.701, -8.49], [-1.245, 0.743, -8.493], [-2.55, 2.914, -8.492], [-5.038, 2.945, -8.438], [-5.004, -1.478, -8.437], [-2.559, -1.476, -8.43], [-5.034, 1.465, -8.046], [-1.254, 3.622, -8.05], [-1.272, -0.733, -8.048], [-2.522, 1.453, -8.02], [-5.032, -2.908, -7.946], [-3.789, 3.635, -7.942], [-3.784, -0.735, -7.94], [-5.039, 1.449, -6.438], [-2.52, 1.45, -6.432], [-1.268, 3.632, -6.439], [-1.26, -0.729, -6.437], [-5.044, -2.909, -6.401], [-3.777, 3.626, -6.397], [-3.78, -0.723, -6.394], [-5.047, -0.001, -5.917], [-1.259, 6.537, -5.92], [-3.783, 2.17, -5.912], [-1.266, 2.181, -5.914], [-2.521, 4.361, -5.914], [-2.515, -0.002, -5.912], [-3.78, -2.183, -5.891], [-1.263, 6.536, -4.372], [-5.04, 0.0, -4.369], [-3.777, 2.175, -4.366], [-1.264, 2.181, -4.369], [-2.517, 4.363, -4.367], [-3.775, -2.182, -4.357], [-2.516, -0.0, -4.37], [-5.039, -1.455, -3.853], [-1.26, 5.087, -3.852], [-3.778, 0.724, -3.855], [-5.039, 2.901, -3.855], [-1.261, 0.724, -3.856], [-2.518, 2.907, -3.855], [-2.516, -1.451, -3.85], [-5.036, -1.454, -2.313], [-1.259, 5.088, -2.313], [-3.777, 0.727, -2.313], [-5.036, 2.907, -2.313], [-1.259, 0.727, -2.313], [-2.518, 2.907, -2.313], [-2.518, -1.454, -2.313], [-3.777, -0.727, -1.799], [-5.036, 1.454, -1.799], [-2.518, 1.454, -1.799], [-3.777, 3.634, -1.799], [-5.036, -2.907, -1.799], [-1.259, 3.634, -1.799], [-1.259, -0.727, -1.799], [-3.777, -0.727, -0.257], [-5.036, 1.454, -0.257], [-2.518, 1.454, -0.257], [-3.777, 3.634, -0.257], [-5.036, -2.907, -0.257], [-1.259, 3.634, -0.257], [-1.259, -0.727, -0.257], [-2.518, 0.0, 0.257], [-3.777, 2.18, 0.257], [-1.259, 2.18, 0.257], [-2.518, 4.361, 0.257], [-3.777, -2.18, 0.257], [-5.036, 0.0, 0.257], [-1.259, 6.541, 0.257], [-2.518, 0.0, 1.799], [-3.777, 2.18, 1.799], [-1.259, 2.18, 1.799], [-2.518, 4.361, 1.799], [-3.777, -2.18, 1.799], [-5.036, 0.0, 1.799], [-1.259, 6.541, 1.799], [-1.259, 0.727, 2.313], [-2.518, 2.907, 2.313], [-5.036, -1.454, 2.313], [-1.259, 5.088, 2.313], [-2.518, -1.454, 2.313], [-3.777, 0.727, 2.313], [-5.036, 2.907, 2.313], [-1.26, 0.728, 3.854], [-2.52, 2.906, 3.853], [-5.037, -1.456, 3.853], [-1.261, 5.087, 3.852], [-2.518, -1.456, 3.854], [-3.78, 0.722, 3.852], [-5.039, 2.905, 3.852], [-2.522, 1.452, 4.366], [-5.036, -2.908, 4.37], [-1.26, 3.634, 4.365], [-3.778, -0.732, 4.368], [-5.037, 1.451, 4.366], [-3.779, 3.631, 4.365], [-1.26, -0.725, 4.364], [-1.259, 3.634, 5.905], [-2.519, 1.451, 5.905], [-5.031, -2.909, 5.909], [-5.032, 1.451, 5.906], [-3.777, -0.727, 5.909], [-1.257, -0.729, 5.904], [-3.774, 3.634, 5.906], [-2.515, 4.364, 6.421], [-3.776, 2.18, 6.419], [-2.519, -0.002, 6.418], [-3.77, -2.183, 6.42], [-1.259, 2.178, 6.412], [-6.29, 2.176, 6.42], [-5.038, 0.0, 6.421], [-1.258, 2.176, 7.946], [-2.519, 4.364, 7.967], [-2.524, -0.006, 7.964], [-3.776, -2.185, 7.965], [-6.29, 2.179, 7.968], [-3.779, 2.176, 7.966], [-5.035, 0.005, 7.968], [-2.521, 2.907, 8.448], [-1.262, 0.717, 8.448], [-5.032, -1.451, 8.448], [-1.26, 5.088, 8.485], [-5.034, 2.905, 8.486], [-2.521, -1.456, 8.484], [-3.776, 0.726, 8.489], [-2.514, 2.903, 9.99], [-5.041, -1.457, 9.99], [-1.258, 0.732, 9.99], [-2.517, -1.458, 10.07], [-1.262, 5.075, 10.093], [-5.045, 2.91, 10.094], [-3.767, 0.727, 10.096], [-1.261, 3.592, 10.48], [-2.483, 1.471, 10.479], [-5.069, -2.888, 10.483], [-3.755, 3.623, 10.544], [-1.264, -0.704, 10.542], [-3.794, -0.747, 10.544], [-5.036, 1.449, 10.574], [-1.257, 2.179, 12.23], [-5.042, 1.448, 12.608], [-1.305, -0.483, 12.623], [-3.547, 3.536, 12.626], [-3.968, -0.887, 12.628], [-4.349, -2.988, 14.73], [-2.932, 0.898, 14.731], [-1.541, 4.268, 14.731], [-1.259, 2.196, 16.88], [-2.494, -1.482, 16.763], [-5.063, 1.429, 16.854], [-4.171, -2.907, 17.936], [-1.702, 4.365, 18.028], [-2.939, 0.689, 17.911]]}, "structure_relaxed_in_r2scan": {"lattice_angstrom": [[-1.259, 6.541, 0.0], [-5.035, -4.361, 0.0], [0.862, 2.922, 32.745]], "species": ["Ca", "Ca", "Ca", "Ge", "Ge", "Ge", "Ge", "Ge", "C", "C", "C", "C", "C", "C", "C", "C", "C", "C", "C", "C", "C", "C", "C", "C", "C", "C", "C", "C", "C", "C", "C", "C", "C", "C", "C", "C", "C", "C", "C", "C", "C", "C", "C", "C", "C", "C", "C", "C", "C", "C", "C", "C", "C", "C", "C", "C", "C", "C", "C", "C", "C", "C", "C", "C", "C", "C", "C", "C", "C", "C", "C", "C", "C", "C", "C", "C", "C", "C", "C", "C", "C", "C", "C", "C", "C", "C", "C", "C", "C", "C", "C", "C", "C", "C", "C", "C", "C", "C", "C", "C", "C", "C", "C", "C", "C", "C", "C", "C", "C", "C", "C", "C", "C", "C", "C", "C", "C", "C", "C", "C", "C", "C", "C", "C", "C", "C", "C", "C", "C", "C", "C", "C", "C", "C", "C", "C", "C", "C", "C", "C", "C", "C", "C", "C", "C", "C", "C", "C", "Ge", "Ge", "Ge", "Ge", "Ge", "Ca", "Ca", "Ca", "Ge", "Ge", "Ge", "Ge", "Ge", "Ge"], "cartesian_positions_angstrom": [[-0.68, 3.006, -12.694], [-2.104, -0.935, -12.664], [-4.77, 2.254, -12.678], [-3.708, 0.53, -10.549], [-1.15, 0.909, -10.548], [-2.715, 2.982, -10.541], [-1.253, 5.095, -10.548], [-3.802, -2.153, -10.107], [-1.256, 5.09, -8.502], [-3.768, 0.708, -8.478], [-1.242, 0.745, -8.485], [-2.538, 2.916, -8.477], [-5.034, 2.952, -8.424], [-5.005, -1.481, -8.429], [-2.546, -1.477, -8.434], [-5.03, 1.468, -8.036], [-1.251, 3.628, -8.038], [-1.269, -0.726, -8.046], [-2.512, 1.454, -8.01], [-5.034, -2.912, -7.932], [-3.776, 3.635, -7.935], [-3.777, -0.729, -7.934], [-5.034, 1.454, -6.436], [-2.52, 1.458, -6.43], [-1.254, 3.631, -6.439], [-1.254, -0.728, -6.439], [-5.04, -2.91, -6.399], [-3.77, 3.629, -6.402], [-3.771, -0.721, -6.4], [-5.033, -0.0, -5.921], [-1.256, 6.539, -5.916], [-3.777, 2.179, -5.911], [-1.261, 2.18, -5.909], [-2.511, 4.359, -5.916], [-2.51, 0.002, -5.918], [-3.774, -2.18, -5.896], [-1.256, 6.53, -4.368], [-5.038, 0.002, -4.372], [-3.777, 2.176, -4.367], [-1.262, 2.182, -4.365], [-2.508, 4.36, -4.368], [-3.777, -2.184, -4.36], [-2.51, 0.001, -4.37], [-5.038, -1.453, -3.854], [-1.255, 5.083, -3.849], [-3.775, 0.725, -3.858], [-5.036, 2.9, -3.852], [-1.252, 0.726, -3.856], [-2.517, 2.907, -3.856], [-2.511, -1.456, -3.857], [-5.036, -1.454, -2.313], [-1.259, 5.088, -2.313], [-3.777, 0.727, -2.313], [-5.036, 2.907, -2.313], [-1.259, 0.727, -2.313], [-2.518, 2.907, -2.313], [-2.518, -1.454, -2.313], [-3.777, -0.727, -1.799], [-5.036, 1.454, -1.799], [-2.518, 1.454, -1.799], [-3.777, 3.634, -1.799], [-5.036, -2.907, -1.799], [-1.259, 3.634, -1.799], [-1.259, -0.727, -1.799], [-3.777, -0.727, -0.257], [-5.036, 1.454, -0.257], [-2.518, 1.454, -0.257], [-3.777, 3.634, -0.257], [-5.036, -2.907, -0.257], [-1.259, 3.634, -0.257], [-1.259, -0.727, -0.257], [-2.518, 0.0, 0.257], [-3.777, 2.18, 0.257], [-1.259, 2.18, 0.257], [-2.518, 4.361, 0.257], [-3.777, -2.18, 0.257], [-5.036, 0.0, 0.257], [-1.259, 6.541, 0.257], [-2.518, 0.0, 1.799], [-3.777, 2.18, 1.799], [-1.259, 2.18, 1.799], [-2.518, 4.361, 1.799], [-3.777, -2.18, 1.799], [-5.036, 0.0, 1.799], [-1.259, 6.541, 1.799], [-1.259, 0.727, 2.313], [-2.518, 2.907, 2.313], [-5.036, -1.454, 2.313], [-1.259, 5.088, 2.313], [-2.518, -1.454, 2.313], [-3.777, 0.727, 2.313], [-5.036, 2.907, 2.313], [-1.257, 0.728, 3.856], [-2.514, 2.907, 3.856], [-5.032, -1.457, 3.856], [-1.254, 5.088, 3.854], [-2.512, -1.452, 3.853], [-3.777, 0.726, 3.854], [-5.033, 2.907, 3.853], [-2.519, 1.452, 4.37], [-5.03, -2.911, 4.374], [-1.254, 3.635, 4.369], [-3.772, -0.728, 4.371], [-5.033, 1.455, 4.375], [-3.774, 3.634, 4.371], [-1.253, -0.725, 4.372], [-1.254, 3.636, 5.911], [-2.521, 1.453, 5.912], [-5.034, -2.908, 5.916], [-5.03, 1.456, 5.917], [-3.774, -0.73, 5.914], [-1.256, -0.728, 5.914], [-3.774, 3.637, 5.914], [-2.513, 4.363, 6.425], [-3.775, 2.184, 6.428], [-2.518, -0.002, 6.422], [-3.773, -2.184, 6.426], [-1.26, 2.18, 6.42], [-6.29, 2.178, 6.425], [-5.03, 0.004, 6.427], [-1.256, 2.18, 7.955], [-2.517, 4.366, 7.968], [-2.516, -0.004, 7.968], [-3.773, -2.188, 7.97], [-6.287, 2.174, 7.972], [-3.774, 2.177, 7.977], [-5.029, 0.007, 7.978], [-2.518, 2.914, 8.457], [-1.254, 0.718, 8.458], [-5.026, -1.449, 8.458], [-1.258, 5.084, 8.497], [-5.033, 2.9, 8.494], [-2.518, -1.456, 8.492], [-3.766, 0.727, 8.498], [-2.514, 2.911, 9.992], [-5.035, -1.452, 9.992], [-1.257, 0.729, 9.996], [-2.519, -1.455, 10.075], [-1.261, 5.073, 10.099], [-5.035, 2.91, 10.093], [-3.768, 0.729, 10.104], [-1.254, 3.59, 10.489], [-2.49, 1.481, 10.491], [-5.058, -2.884, 10.486], [-3.754, 3.624, 10.54], [-1.263, -0.707, 10.54], [-3.792, -0.744, 10.54], [-5.037, 1.452, 10.567], [-1.229, 2.15, 12.163], [-5.037, 1.446, 12.609], [-1.322, -0.53, 12.609], [-3.574, 3.559, 12.6], [-3.88, -0.909, 12.604], [-4.352, -3.008, 14.751], [-2.929, 0.931, 14.725], [-1.521, 4.283, 14.736], [-1.246, 2.208, 16.897], [-2.473, -1.452, 16.77], [-5.046, 1.438, 16.886], [-4.161, -2.88, 17.918], [-1.699, 4.37, 18.034], [-2.926, 0.71, 17.906]]}}, {"contact_face": "(0001)", "contact_strains_percent": [-3.8, -3.8], "area_angstrom2": 38.4, "formula": "C140Ca12Ge23", "electron_barrier_eV": 3.85, "hole_barrier_eV": 1.45, "interface_energy_J_per_m2": 3.46, "rough_electron_barriers_at_the_semiconductors_upper_and_lower_faces_from_the_field_in_its_middle_eV": [4.14, 3.56], "k_mesh": [6, 6, 1], "largest_force_eV_per_angstrom": 0.317, "relaxation_settled": true, "thickest_mixed_layer_angstrom": 0.0, "contact_atoms": 35, "contact_atoms_over_3.6_angstrom_from_the_semiconductors": 27, "structure_from_the_learned_potential": {"lattice_angstrom": [[-1.259, 6.541, 0.0], [-5.035, -4.361, 0.0], [-1.273, 2.189, 41.216]], "species": ["Ge", "Ge", "Ge", "Ge", "Ge", "Ge", "Ca", "Ca", "Ca", "C", "C", "C", "C", "C", "C", "C", "C", "C", "C", "C", "C", "C", "C", "C", "C", "C", "C", "C", "C", "C", "C", "C", "C", "C", "C", "C", "C", "C", "C", "C", "C", "C", "C", "C", "C", "C", "C", "C", "C", "C", "C", "C", "C", "C", "C", "C", "C", "C", "C", "C", "C", "C", "C", "C", "C", "C", "C", "C", "C", "C", "C", "C", "C", "C", "C", "C", "C", "C", "C", "C", "C", "C", "C", "C", "C", "C", "C", "C", "C", "C", "C", "C", "C", "C", "C", "C", "C", "C", "C", "C", "C", "C", "C", "C", "C", "C", "C", "C", "C", "C", "C", "C", "C", "C", "C", "C", "C", "C", "C", "C", "C", "C", "C", "C", "C", "C", "C", "C", "C", "C", "C", "C", "C", "C", "C", "C", "C", "C", "C", "C", "C", "C", "C", "C", "C", "C", "C", "C", "C", "Ge", "Ge", "Ge", "Ge", "Ge", "Ca", "Ca", "Ca", "Ge", "Ge", "Ge", "Ge", "Ge", "Ge", "Ca", "Ca", "Ca", "Ge", "Ge", "Ge", "Ge", "Ge", "Ge", "Ca", "Ca", "Ca"], "cartesian_positions_angstrom": [[-5.027, 2.895, -13.958], [-2.507, -0.015, -13.951], [-1.25, 3.62, -13.948], [-4.601, 0.71, -12.842], [-0.836, 1.436, -12.839], [-3.348, 4.35, -12.838], [-5.022, 2.888, -10.669], [-1.244, 3.627, -10.581], [-2.51, -0.008, -10.512], [-1.258, 5.101, -8.498], [-5.017, -1.464, -8.498], [-2.526, 2.901, -8.501], [-1.245, 0.727, -8.479], [-3.784, 0.734, -8.486], [-2.518, -1.469, -8.483], [-5.036, 2.904, -8.34], [-2.515, 1.455, -8.063], [-3.774, -0.729, -8.062], [-1.257, -0.733, -8.06], [-5.032, -2.909, -8.059], [-5.034, 1.452, -8.059], [-3.776, 3.629, -8.062], [-1.251, 3.632, -8.054], [-2.518, 1.454, -6.42], [-1.259, 3.635, -6.429], [-3.776, -0.721, -6.418], [-1.263, -0.723, -6.417], [-5.038, 1.449, -6.397], [-5.042, -2.9, -6.395], [-3.772, 3.636, -6.394], [-0.003, 0.001, -5.924], [-5.034, -0.002, -5.923], [-2.516, 4.365, -5.929], [-1.263, 2.182, -5.925], [-3.778, -2.175, -5.924], [-3.776, 2.179, -5.923], [-2.518, 0.004, -5.923], [-1.262, 6.543, -4.366], [-2.518, 4.364, -4.37], [-5.039, 0.0, -4.365], [-1.261, 2.184, -4.367], [-3.778, 2.182, -4.365], [-3.777, -2.176, -4.366], [-2.52, 0.002, -4.364], [-5.036, -1.453, -3.854], [-1.262, 5.09, -3.854], [-3.778, 0.728, -3.855], [-5.038, 2.91, -3.857], [-1.261, 0.728, -3.856], [-2.519, 2.91, -3.856], [-2.518, -1.451, -3.856], [-5.036, -1.454, -2.313], [-1.259, 5.088, -2.313], [-3.777, 0.727, -2.313], [-5.036, 2.907, -2.313], [-1.259, 0.727, -2.313], [-2.518, 2.907, -2.313], [-2.518, -1.454, -2.313], [-3.777, -0.727, -1.799], [-5.036, 1.454, -1.799], [-2.518, 1.454, -1.799], [-3.777, 3.634, -1.799], [-5.036, -2.907, -1.799], [-1.259, 3.634, -1.799], [-1.259, -0.727, -1.799], [-3.777, -0.727, -0.257], [-5.036, 1.454, -0.257], [-2.518, 1.454, -0.257], [-3.777, 3.634, -0.257], [-5.036, -2.907, -0.257], [-1.259, 3.634, -0.257], [-1.259, -0.727, -0.257], [-2.518, 0.0, 0.257], [-3.777, 2.18, 0.257], [-1.259, 2.18, 0.257], [-2.518, 4.361, 0.257], [-3.777, -2.18, 0.257], [-5.036, 0.0, 0.257], [-1.259, 6.541, 0.257], [-2.518, 0.0, 1.799], [-3.777, 2.18, 1.799], [-1.259, 2.18, 1.799], [-2.518, 4.361, 1.799], [-3.777, -2.18, 1.799], [-5.036, 0.0, 1.799], [-1.259, 6.541, 1.799], [-1.259, 0.727, 2.313], [-2.518, 2.907, 2.313], [-5.036, -1.454, 2.313], [-1.259, 5.088, 2.313], [-2.518, -1.454, 2.313], [-3.777, 0.727, 2.313], [-5.036, 2.907, 2.313], [-1.257, 0.726, 3.852], [-2.519, 2.908, 3.854], [-5.036, -1.453, 3.853], [-1.259, 5.089, 3.851], [-2.517, -1.452, 3.851], [-3.777, 0.728, 3.853], [-5.034, 2.908, 3.852], [-2.515, 1.452, 4.366], [-1.259, 3.635, 4.365], [-5.038, 1.455, 4.366], [-1.258, -0.727, 4.365], [-3.776, -0.726, 4.365], [-3.777, 3.638, 4.369], [-5.033, -2.907, 4.364], [-2.515, 1.453, 5.905], [-3.775, 3.635, 5.909], [-3.779, -0.727, 5.905], [-1.261, -0.726, 5.904], [-1.256, 3.635, 5.907], [-5.036, 1.453, 5.906], [-5.034, -2.908, 5.904], [-3.776, 2.178, 6.415], [-3.775, -2.177, 6.417], [-2.517, -0.002, 6.417], [-1.254, 2.178, 6.417], [-5.038, 0.0, 6.423], [-2.515, 4.365, 6.417], [-6.298, 2.178, 6.418], [-3.778, 2.183, 7.948], [-1.255, 2.181, 7.963], [-3.776, -2.176, 7.962], [-2.516, -0.002, 7.965], [-5.041, -0.003, 7.97], [-2.518, 4.365, 7.966], [-1.266, 6.538, 7.967], [-3.778, 0.723, 8.448], [-5.044, 2.91, 8.45], [-2.514, 2.91, 8.453], [-5.034, -1.456, 8.486], [-1.261, 0.729, 8.485], [-2.517, -1.453, 8.485], [-1.262, 5.087, 8.488], [-3.78, 0.737, 9.99], [-5.035, 2.905, 9.992], [-2.529, 2.907, 9.995], [-5.041, -1.451, 10.066], [-2.522, -1.466, 10.093], [-1.271, 0.735, 10.093], [-1.25, 5.092, 10.094], [-2.555, 1.474, 10.481], [-5.005, 1.474, 10.482], [-3.783, 3.596, 10.484], [-3.786, -0.703, 10.531], [-1.28, 3.618, 10.54], [-5.017, -2.911, 10.538], [-1.261, -0.727, 10.567], [-3.774, 2.182, 12.249], [-3.819, -0.477, 12.6], [-4.805, -3.009, 12.606], [-1.452, 3.478, 12.608], [-1.265, -0.731, 12.622], [-1.802, 1.406, 14.744], [-5.443, 0.86, 14.747], [-2.839, -2.251, 14.748], [-3.373, -0.011, 16.856], [-2.088, 3.63, 16.856], [-4.625, -3.617, 16.856], [-1.687, 1.45, 17.986], [-5.462, 0.732, 17.984], [-2.938, -2.181, 17.986], [-3.363, 0.004, 20.072], [-2.105, 3.637, 20.072], [-4.622, -3.632, 20.072], [-5.041, -1.451, 22.095], [-3.782, 2.183, 22.097], [-1.264, -0.724, 22.097], [-1.684, 1.456, 23.155], [-5.461, 0.73, 23.155], [-2.943, -2.178, 23.154], [-3.362, 0.002, 25.192], [-2.104, 3.636, 25.191], [-4.62, -3.631, 25.192]]}, "structure_relaxed_in_r2scan": {"lattice_angstrom": [[-1.259, 6.541, 0.0], [-5.035, -4.361, 0.0], [-1.351, 2.207, 41.039]], "species": ["Ge", "Ge", "Ge", "Ge", "Ge", "Ge", "Ca", "Ca", "Ca", "C", "C", "C", "C", "C", "C", "C", "C", "C", "C", "C", "C", "C", "C", "C", "C", "C", "C", "C", "C", "C", "C", "C", "C", "C", "C", "C", "C", "C", "C", "C", "C", "C", "C", "C", "C", "C", "C", "C", "C", "C", "C", "C", "C", "C", "C", "C", "C", "C", "C", "C", "C", "C", "C", "C", "C", "C", "C", "C", "C", "C", "C", "C", "C", "C", "C", "C", "C", "C", "C", "C", "C", "C", "C", "C", "C", "C", "C", "C", "C", "C", "C", "C", "C", "C", "C", "C", "C", "C", "C", "C", "C", "C", "C", "C", "C", "C", "C", "C", "C", "C", "C", "C", "C", "C", "C", "C", "C", "C", "C", "C", "C", "C", "C", "C", "C", "C", "C", "C", "C", "C", "C", "C", "C", "C", "C", "C", "C", "C", "C", "C", "C", "C", "C", "C", "C", "C", "C", "C", "C", "Ge", "Ge", "Ge", "Ge", "Ge", "Ca", "Ca", "Ca", "Ge", "Ge", "Ge", "Ge", "Ge", "Ge", "Ca", "Ca", "Ca", "Ge", "Ge", "Ge", "Ge", "Ge", "Ge", "Ca", "Ca", "Ca"], "cartesian_positions_angstrom": [[-4.979, 2.893, -13.801], [-2.458, -0.011, -13.804], [-1.202, 3.613, -13.755], [-4.528, 0.718, -12.697], [-0.776, 1.403, -12.677], [-3.318, 4.366, -12.706], [-4.9, 2.875, -10.51], [-1.228, 3.632, -10.547], [-2.476, -0.02, -10.398], [-1.279, 5.108, -8.525], [-5.026, -1.446, -8.514], [-2.534, 2.895, -8.527], [-1.258, 0.73, -8.41], [-3.783, 0.734, -8.426], [-2.528, -1.464, -8.444], [-5.042, 2.908, -8.234], [-2.521, 1.459, -8.04], [-3.784, -0.727, -8.034], [-1.265, -0.726, -8.029], [-5.043, -2.897, -8.08], [-5.048, 1.443, -8.064], [-3.77, 3.634, -8.02], [-1.268, 3.639, -8.047], [-2.514, 1.446, -6.418], [-1.255, 3.635, -6.449], [-3.771, -0.726, -6.42], [-1.258, -0.736, -6.418], [-5.032, 1.445, -6.386], [-5.03, -2.909, -6.386], [-3.767, 3.63, -6.39], [0.003, -0.005, -5.921], [-5.031, -0.011, -5.92], [-2.509, 4.354, -5.919], [-1.258, 2.182, -5.932], [-3.77, -2.18, -5.914], [-3.77, 2.173, -5.915], [-2.511, -0.006, -5.923], [-1.255, 6.54, -4.363], [-2.511, 4.36, -4.364], [-5.032, -0.005, -4.359], [-1.256, 2.177, -4.368], [-3.77, 2.172, -4.36], [-3.774, -2.183, -4.36], [-2.512, -0.004, -4.366], [-5.034, -1.46, -3.856], [-1.254, 5.086, -3.855], [-3.771, 0.72, -3.854], [-5.028, 2.903, -3.856], [-1.254, 0.723, -3.856], [-2.513, 2.905, -3.857], [-2.514, -1.459, -3.855], [-5.036, -1.454, -2.313], [-1.259, 5.088, -2.313], [-3.777, 0.727, -2.313], [-5.036, 2.907, -2.313], [-1.259, 0.727, -2.313], [-2.518, 2.907, -2.313], [-2.518, -1.454, -2.313], [-3.777, -0.727, -1.799], [-5.036, 1.454, -1.799], [-2.518, 1.454, -1.799], [-3.777, 3.634, -1.799], [-5.036, -2.907, -1.799], [-1.259, 3.634, -1.799], [-1.259, -0.727, -1.799], [-3.777, -0.727, -0.257], [-5.036, 1.454, -0.257], [-2.518, 1.454, -0.257], [-3.777, 3.634, -0.257], [-5.036, -2.907, -0.257], [-1.259, 3.634, -0.257], [-1.259, -0.727, -0.257], [-2.518, 0.0, 0.257], [-3.777, 2.18, 0.257], [-1.259, 2.18, 0.257], [-2.518, 4.361, 0.257], [-3.777, -2.18, 0.257], [-5.036, 0.0, 0.257], [-1.259, 6.541, 0.257], [-2.518, 0.0, 1.799], [-3.777, 2.18, 1.799], [-1.259, 2.18, 1.799], [-2.518, 4.361, 1.799], [-3.777, -2.18, 1.799], [-5.036, 0.0, 1.799], [-1.259, 6.541, 1.799], [-1.259, 0.727, 2.313], [-2.518, 2.907, 2.313], [-5.036, -1.454, 2.313], [-1.259, 5.088, 2.313], [-2.518, -1.454, 2.313], [-3.777, 0.727, 2.313], [-5.036, 2.907, 2.313], [-1.258, 0.728, 3.854], [-2.518, 2.907, 3.855], [-5.034, -1.454, 3.855], [-1.255, 5.091, 3.853], [-2.517, -1.456, 3.854], [-3.776, 0.723, 3.854], [-5.038, 2.904, 3.854], [-2.519, 1.452, 4.369], [-1.258, 3.635, 4.364], [-5.032, 1.452, 4.374], [-1.257, -0.727, 4.364], [-3.775, -0.729, 4.37], [-3.778, 3.632, 4.368], [-5.033, -2.908, 4.37], [-2.509, 1.456, 5.912], [-3.774, 3.644, 5.91], [-3.772, -0.724, 5.914], [-1.258, -0.725, 5.904], [-1.257, 3.633, 5.907], [-5.034, 1.451, 5.916], [-5.036, -2.913, 5.912], [-3.772, 2.185, 6.411], [-3.778, -2.177, 6.42], [-2.51, 0.001, 6.425], [-1.249, 2.18, 6.428], [-5.038, -0.004, 6.425], [-2.511, 4.368, 6.422], [-6.297, 2.174, 6.427], [-3.771, 2.188, 7.943], [-1.252, 2.173, 7.972], [-3.77, -2.173, 7.965], [-2.517, -0.003, 7.972], [-5.034, 0.0, 7.97], [-2.516, 4.359, 7.97], [-1.258, 6.537, 7.976], [-3.774, 0.729, 8.45], [-5.035, 2.913, 8.448], [-2.507, 2.907, 8.459], [-5.032, -1.454, 8.48], [-1.26, 0.718, 8.492], [-2.51, -1.455, 8.493], [-1.258, 5.084, 8.493], [-3.775, 0.729, 9.986], [-5.034, 2.91, 9.986], [-2.518, 2.909, 9.993], [-5.034, -1.453, 10.053], [-2.517, -1.467, 10.096], [-1.267, 0.733, 10.094], [-1.246, 5.095, 10.099], [-2.551, 1.477, 10.493], [-5.001, 1.48, 10.49], [-3.777, 3.592, 10.489], [-3.78, -0.707, 10.53], [-1.268, 3.618, 10.532], [-5.016, -2.912, 10.533], [-1.258, -0.727, 10.574], [-3.753, 2.153, 12.188], [-3.835, -0.532, 12.586], [-4.849, -2.973, 12.582], [-1.372, 3.454, 12.581], [-1.261, -0.737, 12.647], [-1.804, 1.381, 14.756], [-5.445, 0.884, 14.733], [-2.838, -2.248, 14.742], [-3.384, -0.014, 16.873], [-2.092, 3.64, 16.864], [-4.643, -3.614, 16.872], [-1.699, 1.456, 17.973], [-5.463, 0.736, 17.972], [-2.938, -2.188, 17.971], [-3.371, 0.003, 20.067], [-2.111, 3.639, 20.069], [-4.632, -3.629, 20.069], [-5.052, -1.448, 22.084], [-3.795, 2.185, 22.085], [-1.278, -0.721, 22.087], [-1.702, 1.465, 23.129], [-5.481, 0.734, 23.129], [-2.963, -2.174, 23.131], [-3.381, 0.008, 25.179], [-2.124, 3.647, 25.186], [-4.647, -3.627, 25.184]]}}, {"contact_face": "(0001)", "contact_strains_percent": [-5.6, -5.6], "area_angstrom2": 49.4, "formula": "C162Ca16Ge24", "electron_barrier_eV": 3.64, "hole_barrier_eV": 1.66, "interface_energy_J_per_m2": 3.54, "k_mesh": [4, 4, 1], "largest_force_eV_per_angstrom": 0.254, "relaxation_settled": true, "thickest_mixed_layer_angstrom": 0.0, "contact_atoms": 40, "contact_atoms_over_3.6_angstrom_from_the_semiconductors": 32, "structure_from_the_learned_potential": {"lattice_angstrom": [[7.553, 0.0, 0.0], [-3.777, 6.541, 0.0], [1.248, 2.91, 37.32]], "species": ["Ge", "Ge", "Ge", "Ge", "Ge", "Ge", "Ge", "Ge", "Ca", "Ca", "Ca", "Ca", "C", "C", "C", "C", "C", "C", "C", "C", "C", "C", "C", "C", "C", "C", "C", "C", "C", "C", "C", "C", "C", "C", "C", "C", "C", "C", "C", "C", "C", "C", "C", "C", "C", "C", "C", "C", "C", "C", "C", "C", "C", "C", "C", "C", "C", "C", "C", "C", "C", "C", "C", "C", "C", "C", "C", "C", "C", "C", "C", "C", "C", "C", "C", "C", "C", "C", "C", "C", "C", "C", "C", "C", "C", "C", "C", "C", "C", "C", "C", "C", "C", "C", "C", "C", "C", "C", "C", "C", "C", "C", "C", "C", "C", "C", "C", "C", "C", "C", "C", "C", "C", "C", "C", "C", "C", "C", "C", "C", "C", "C", "C", "C", "C", "C", "C", "C", "C", "C", "C", "C", "C", "C", "C", "C", "C", "C", "C", "C", "C", "C", "C", "C", "C", "C", "C", "C", "C", "C", "C", "C", "C", "C", "C", "C", "C", "C", "C", "C", "C", "C", "C", "C", "C", "C", "C", "C", "C", "C", "C", "C", "C", "C", "Ca", "Ca", "Ca", "Ca", "Ge", "Ge", "Ge", "Ge", "Ge", "Ge", "Ge", "Ge", "Ca", "Ca", "Ca", "Ca", "Ge", "Ge", "Ge", "Ge", "Ge", "Ge", "Ge", "Ge", "Ca", "Ca", "Ca", "Ca"], "cartesian_positions_angstrom": [[0.643, 4.718, -13.964], [4.397, 4.716, -13.966], [6.295, 1.431, -13.966], [2.523, 1.441, -13.95], [-1.255, 3.623, -12.862], [0.63, 0.349, -12.82], [2.52, 3.626, -12.82], [4.415, 0.349, -12.822], [0.537, 4.66, -10.561], [4.5, 4.66, -10.56], [6.301, 1.556, -10.556], [2.525, 1.445, -10.554], [0.001, 2.906, -8.531], [-1.257, 5.084, -8.528], [5.032, 2.894, -8.53], [1.246, 0.715, -8.495], [2.517, 2.916, -8.483], [3.788, 0.712, -8.482], [1.269, 5.09, -8.385], [3.762, 5.09, -8.385], [6.296, 0.702, -8.38], [-1.257, 3.624, -8.073], [-2.516, 5.817, -8.056], [1.262, 3.63, -8.05], [0.006, 1.448, -8.055], [3.779, 3.623, -8.052], [5.034, 1.446, -8.048], [-0.001, 5.808, -8.051], [2.52, 1.447, -8.041], [2.516, 5.802, -8.032], [-1.26, 3.637, -6.432], [2.515, 1.459, -6.423], [3.781, 3.638, -6.407], [-2.516, 5.82, -6.41], [1.255, 3.634, -6.406], [-0.002, 1.463, -6.409], [5.033, 1.469, -6.405], [-0.01, 5.818, -6.408], [2.516, 5.82, -6.367], [-1.261, 6.543, -5.915], [5.038, 4.366, -5.927], [-0.004, 4.363, -5.929], [3.777, 6.544, -5.914], [-1.26, 2.191, -5.924], [1.254, 2.18, -5.92], [1.254, 6.549, -5.916], [3.772, 2.186, -5.92], [2.517, 4.358, -5.913], [2.517, 0.002, -4.36], [-0.0, 0.006, -4.367], [-2.518, 4.372, -4.373], [-0.003, 4.369, -4.37], [1.259, 2.187, -4.367], [1.254, 6.55, -4.362], [6.296, 2.189, -4.372], [2.52, 4.363, -4.36], [3.771, 2.182, -4.365], [5.031, 2.914, -3.857], [3.777, 5.095, -3.853], [6.294, 0.734, -3.853], [-0.0, 2.914, -3.856], [-1.262, 5.091, -3.85], [1.254, 0.733, -3.852], [2.518, 2.913, -3.853], [1.26, 5.092, -3.857], [3.774, 0.734, -3.85], [5.036, 2.907, -2.313], [3.777, 5.088, -2.313], [6.294, 0.727, -2.313], [0.0, 2.907, -2.313], [-1.259, 5.088, -2.313], [1.259, 0.727, -2.313], [2.518, 2.907, -2.313], [1.259, 5.088, -2.313], [3.777, 0.727, -2.313], [-1.259, 3.634, -1.799], [-2.518, 5.814, -1.799], [0.0, 1.454, -1.799], [1.259, 3.634, -1.799], [0.0, 5.814, -1.799], [2.518, 1.454, -1.799], [3.777, 3.634, -1.799], [2.518, 5.814, -1.799], [5.036, 1.454, -1.799], [-1.259, 3.634, -0.257], [-2.518, 5.814, -0.257], [0.0, 1.454, -0.257], [1.259, 3.634, -0.257], [0.0, 5.814, -0.257], [2.518, 1.454, -0.257], [3.777, 3.634, -0.257], [2.518, 5.814, -0.257], [5.036, 1.454, -0.257], [0.0, 4.361, 0.257], [-1.259, 6.541, 0.257], [1.259, 2.18, 0.257], [2.518, 4.361, 0.257], [1.259, 6.541, 0.257], [3.777, 2.18, 0.257], [5.036, 4.361, 0.257], [0.0, 0.0, 0.257], [-1.259, 2.18, 0.257], [0.0, 4.361, 1.799], [-1.259, 6.541, 1.799], [1.259, 2.18, 1.799], [2.518, 4.361, 1.799], [1.259, 6.541, 1.799], [3.777, 2.18, 1.799], [5.036, 4.361, 1.799], [0.0, 0.0, 1.799], [-1.259, 2.18, 1.799], [1.259, 5.088, 2.313], [3.777, 0.727, 2.313], [2.518, 2.907, 2.313], [3.777, 5.088, 2.313], [6.294, 0.727, 2.313], [5.036, 2.907, 2.313], [-1.259, 5.088, 2.313], [1.259, 0.727, 2.313], [0.0, 2.907, 2.313], [1.259, 5.092, 3.859], [3.772, 0.728, 3.848], [2.517, 2.907, 3.853], [3.776, 5.088, 3.858], [6.293, 0.728, 3.855], [5.032, 2.914, 3.85], [-1.264, 5.092, 3.854], [1.26, 0.73, 3.852], [-0.002, 2.909, 3.856], [-2.521, 5.819, 4.371], [3.774, 3.634, 4.369], [1.257, 3.633, 4.361], [-0.006, 5.818, 4.361], [2.52, 5.818, 4.374], [2.515, 1.456, 4.368], [-1.262, 3.638, 4.362], [5.032, 1.457, 4.358], [0.0, 1.454, 4.366], [-2.521, 5.812, 5.922], [3.769, 3.644, 5.92], [1.254, 3.627, 5.907], [-0.005, 5.824, 5.912], [2.515, 1.456, 5.92], [-1.261, 3.634, 5.919], [5.028, 1.45, 5.917], [2.525, 5.816, 5.93], [-0.009, 1.45, 5.921], [0.001, 4.369, 6.366], [-1.27, 2.174, 6.407], [1.264, 6.542, 6.405], [5.027, 4.362, 6.413], [1.253, 2.171, 6.41], [2.509, 4.362, 6.409], [-1.268, 6.546, 6.41], [3.772, 2.189, 6.423], [-3.773, 6.544, 6.425], [-0.0, 4.366, 8.006], [6.29, 2.183, 8.043], [1.258, 6.545, 8.037], [3.778, 2.185, 8.035], [5.036, 4.362, 8.047], [2.513, 4.363, 8.041], [1.258, 2.185, 8.044], [-1.26, 6.544, 8.045], [7.555, 0.008, 8.068], [-0.004, 2.93, 8.382], [1.242, 5.084, 8.386], [-1.244, 5.081, 8.384], [2.504, 2.918, 8.475], [3.778, 0.716, 8.475], [5.047, 2.916, 8.484], [6.291, 0.73, 8.52], [3.773, 5.088, 8.522], [1.263, 0.734, 8.526], [3.773, 2.179, 10.547], [-0.004, 2.08, 10.556], [-1.979, 5.507, 10.556], [1.979, 5.508, 10.559], [1.883, 3.268, 12.816], [-0.001, 6.533, 12.815], [5.663, 3.266, 12.812], [7.552, -0.001, 12.855], [3.774, 2.176, 13.945], [1.878, 5.441, 13.958], [-1.878, 5.441, 13.958], [-0.0, 2.192, 13.958], [5.659, 3.267, 16.044], [7.55, -0.001, 16.05], [1.887, 3.268, 16.045], [3.774, -0.0, 16.046], [3.772, 4.357, 18.12], [5.66, 1.086, 18.12], [-0.006, 4.356, 18.119], [1.883, 1.086, 18.12], [1.882, 5.446, 19.2], [3.771, 2.177, 19.2], [-1.893, 5.446, 19.2], [-0.005, 2.176, 19.202], [3.769, -0.004, 21.268], [1.883, 3.267, 21.276], [7.545, -0.008, 21.274], [5.656, 3.267, 21.274]]}, "structure_relaxed_in_r2scan": {"lattice_angstrom": [[7.553, 0.0, 0.0], [-3.777, 6.541, 0.0], [1.213, 2.938, 37.007]], "species": ["Ge", "Ge", "Ge", "Ge", "Ge", "Ge", "Ge", "Ge", "Ca", "Ca", "Ca", "Ca", "C", "C", "C", "C", "C", "C", "C", "C", "C", "C", "C", "C", "C", "C", "C", "C", "C", "C", "C", "C", "C", "C", "C", "C", "C", "C", "C", "C", "C", "C", "C", "C", "C", "C", "C", "C", "C", "C", "C", "C", "C", "C", "C", "C", "C", "C", "C", "C", "C", "C", "C", "C", "C", "C", "C", "C", "C", "C", "C", "C", "C", "C", "C", "C", "C", "C", "C", "C", "C", "C", "C", "C", "C", "C", "C", "C", "C", "C", "C", "C", "C", "C", "C", "C", "C", "C", "C", "C", "C", "C", "C", "C", "C", "C", "C", "C", "C", "C", "C", "C", "C", "C", "C", "C", "C", "C", "C", "C", "C", "C", "C", "C", "C", "C", "C", "C", "C", "C", "C", "C", "C", "C", "C", "C", "C", "C", "C", "C", "C", "C", "C", "C", "C", "C", "C", "C", "C", "C", "C", "C", "C", "C", "C", "C", "C", "C", "C", "C", "C", "C", "C", "C", "C", "C", "C", "C", "C", "C", "C", "C", "C", "C", "Ca", "Ca", "Ca", "Ca", "Ge", "Ge", "Ge", "Ge", "Ge", "Ge", "Ge", "Ge", "Ca", "Ca", "Ca", "Ca", "Ge", "Ge", "Ge", "Ge", "Ge", "Ge", "Ge", "Ge", "Ca", "Ca", "Ca", "Ca"], "cartesian_positions_angstrom": [[0.646, 4.726, -13.8], [4.393, 4.727, -13.8], [6.298, 1.43, -13.8], [2.526, 1.444, -13.779], [-1.259, 3.629, -12.739], [0.628, 0.357, -12.674], [2.518, 3.632, -12.675], [4.414, 0.354, -12.666], [0.493, 4.625, -10.464], [4.55, 4.636, -10.464], [6.308, 1.614, -10.463], [2.523, 1.448, -10.502], [-0.002, 2.911, -8.509], [-1.258, 5.089, -8.512], [5.036, 2.908, -8.51], [1.244, 0.722, -8.47], [2.517, 2.924, -8.472], [3.79, 0.721, -8.463], [1.267, 5.095, -8.338], [3.77, 5.095, -8.339], [6.295, 0.718, -8.334], [-1.261, 3.637, -8.045], [-2.513, 5.82, -8.024], [1.261, 3.631, -8.025], [0.004, 1.458, -8.024], [3.775, 3.631, -8.025], [5.032, 1.455, -8.026], [-0.003, 5.819, -8.027], [2.519, 1.454, -8.054], [2.519, 5.815, -8.073], [-1.259, 3.634, -6.435], [2.517, 1.456, -6.428], [3.783, 3.631, -6.411], [-2.512, 5.817, -6.409], [1.255, 3.632, -6.413], [0.004, 1.46, -6.41], [5.034, 1.461, -6.407], [-0.003, 5.815, -6.408], [2.519, 5.814, -6.357], [-1.257, 6.544, -5.926], [5.039, 4.362, -5.924], [-0.002, 4.36, -5.926], [3.781, 6.546, -5.916], [-1.256, 2.183, -5.926], [1.26, 2.182, -5.928], [1.256, 6.546, -5.915], [3.776, 2.181, -5.926], [2.52, 4.354, -5.918], [2.516, 0.001, -4.368], [0.0, 0.001, -4.36], [-2.518, 4.362, -4.371], [-0.0, 4.36, -4.372], [1.257, 2.183, -4.372], [1.259, 6.544, -4.358], [6.294, 2.182, -4.373], [2.517, 4.36, -4.362], [3.776, 2.182, -4.368], [5.038, 2.91, -3.857], [3.776, 5.088, -3.855], [6.295, 0.73, -3.855], [-0.002, 2.909, -3.858], [-1.258, 5.086, -3.859], [1.26, 0.731, -3.857], [2.516, 2.905, -3.855], [1.257, 5.088, -3.856], [3.772, 0.729, -3.856], [5.036, 2.907, -2.313], [3.777, 5.088, -2.313], [6.294, 0.727, -2.313], [0.0, 2.907, -2.313], [-1.259, 5.088, -2.313], [1.259, 0.727, -2.313], [2.518, 2.907, -2.313], [1.259, 5.088, -2.313], [3.777, 0.727, -2.313], [-1.259, 3.634, -1.799], [-2.518, 5.814, -1.799], [0.0, 1.454, -1.799], [1.259, 3.634, -1.799], [0.0, 5.814, -1.799], [2.518, 1.454, -1.799], [3.777, 3.634, -1.799], [2.518, 5.814, -1.799], [5.036, 1.454, -1.799], [-1.259, 3.634, -0.257], [-2.518, 5.814, -0.257], [0.0, 1.454, -0.257], [1.259, 3.634, -0.257], [0.0, 5.814, -0.257], [2.518, 1.454, -0.257], [3.777, 3.634, -0.257], [2.518, 5.814, -0.257], [5.036, 1.454, -0.257], [0.0, 4.361, 0.257], [-1.259, 6.541, 0.257], [1.259, 2.18, 0.257], [2.518, 4.361, 0.257], [1.259, 6.541, 0.257], [3.777, 2.18, 0.257], [5.036, 4.361, 0.257], [0.0, 0.0, 0.257], [-1.259, 2.18, 0.257], [0.0, 4.361, 1.799], [-1.259, 6.541, 1.799], [1.259, 2.18, 1.799], [2.518, 4.361, 1.799], [1.259, 6.541, 1.799], [3.777, 2.18, 1.799], [5.036, 4.361, 1.799], [0.0, 0.0, 1.799], [-1.259, 2.18, 1.799], [1.259, 5.088, 2.313], [3.777, 0.727, 2.313], [2.518, 2.907, 2.313], [3.777, 5.088, 2.313], [6.294, 0.727, 2.313], [5.036, 2.907, 2.313], [-1.259, 5.088, 2.313], [1.259, 0.727, 2.313], [0.0, 2.907, 2.313], [1.258, 5.09, 3.855], [3.778, 0.731, 3.857], [2.518, 2.907, 3.857], [3.777, 5.09, 3.857], [6.295, 0.727, 3.857], [5.034, 2.908, 3.857], [-1.259, 5.088, 3.857], [1.257, 0.73, 3.858], [0.003, 2.908, 3.856], [-2.518, 5.818, 4.37], [3.775, 3.635, 4.369], [1.26, 3.637, 4.365], [-0.0, 5.817, 4.362], [2.519, 5.815, 4.37], [2.519, 1.454, 4.371], [-1.258, 3.634, 4.362], [5.038, 1.455, 4.369], [-0.001, 1.454, 4.371], [-2.521, 5.816, 5.925], [3.776, 3.63, 5.928], [1.263, 3.633, 5.923], [0.002, 5.818, 5.92], [2.518, 1.458, 5.93], [-1.264, 3.63, 5.919], [5.037, 1.456, 5.926], [2.517, 5.816, 5.924], [-0.002, 1.451, 5.925], [-0.002, 4.359, 6.358], [-1.259, 2.175, 6.415], [1.264, 6.548, 6.412], [5.029, 4.361, 6.411], [1.257, 2.176, 6.412], [2.524, 4.363, 6.411], [-1.261, 6.545, 6.407], [3.78, 2.178, 6.43], [-3.779, 6.54, 6.434], [0.0, 4.363, 8.099], [6.288, 2.183, 8.026], [1.256, 6.548, 8.024], [3.776, 2.182, 8.058], [5.032, 4.357, 8.024], [2.522, 4.358, 8.029], [1.263, 2.18, 8.029], [-1.258, 6.547, 8.022], [7.553, 0.002, 8.046], [0.0, 2.918, 8.34], [1.252, 5.085, 8.339], [-1.252, 5.084, 8.341], [2.506, 2.915, 8.465], [3.775, 0.712, 8.473], [5.048, 2.916, 8.475], [6.295, 0.729, 8.51], [3.778, 5.09, 8.512], [1.258, 0.727, 8.514], [3.772, 2.182, 10.506], [-0.014, 2.016, 10.468], [-2.033, 5.533, 10.467], [2.026, 5.545, 10.467], [1.882, 3.274, 12.675], [0.001, 6.537, 12.682], [5.667, 3.271, 12.682], [7.554, -0.0, 12.746], [3.769, 2.183, 13.786], [1.872, 5.444, 13.807], [-1.875, 5.443, 13.807], [-0.002, 2.198, 13.807], [5.651, 3.279, 15.9], [7.54, 0.008, 15.901], [1.873, 3.279, 15.901], [3.762, 0.006, 15.899], [3.753, 4.374, 17.977], [5.643, 1.102, 17.975], [-0.023, 4.373, 17.977], [1.865, 1.102, 17.975], [1.867, 5.463, 19.042], [3.756, 2.191, 19.04], [-1.909, 5.463, 19.041], [-0.02, 2.191, 19.04], [3.746, 0.017, 21.116], [1.859, 3.286, 21.118], [7.524, 0.017, 21.118], [5.636, 3.287, 21.116]]}}], "notes_on_the_results": {"notes": ["the search could add or remove atoms at the chemical potentials given, as if from a reservoir, and the interface energy includes what that gained; had the two crystals been their only source, with pure elements left over, the same cells would give 3.76 J/m², or less if those elements reacted in turn"]}, "run_times": ["structure search with the learned potential PET-MAD, 3 runs (162 to 202 atoms): 1,038 to 1,412 s each on 16 vCPUs (AMD EPYC).", "r²SCAN relaxation in our DFT code, 3 runs (162 to 202 atoms): 117 to 730 s each on 16 vCPUs (AMD EPYC).", "r²SCAN single point in our DFT code (162 atoms): 293 s on 16 vCPUs (AMD EPYC).", "r²SCAN single point in our DFT code, 2 runs (175 to 202 atoms): 122 to 200 s each on 16 vCPUs (AMD EPYC)."]}